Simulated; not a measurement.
{"formula": "BaFe2Se3", "space_group": "Pm", "property": "dielectric response", "method": {"name": "r²SCAN+rVV10 finite displacements for the vibrations and the Born charges, by forces and Berry phases, and PBEsol+U (U = 3.5 eV on Fe) perturbation theory for the electronic permittivity, at 0 K, in its magnetic order", "program": "dft", "known_error": "In our tests on magnetic insulators, nearly all with a U, PBEsol's electronic permittivity on its own structures was typically 17% above the measured one (17 crystals, whose mean errors ran from 5 to 40%), and in CrN, where it stood in as it does here, both permittivities were about 35% above those of one measured film."}, "notes": ["Those differ slightly, which adds to the error of any difference between the runs, and can by itself fail a check.", "The indices and the reflectance, at normal incidence, hold well below the gap and above the vibrations, and the polarisability is by Clausius and Mossotti's relation. A single permittivity is a mean over directions, and the single index and the reflectance follow from the mean electronic permittivity. The principal indices are listed lowest first, and the birefringence is their spread.", "Tensors have x along a and y in the plane of a and b, and a Born tensor is that of the atom at its site's listed position, with a row for each direction of the field. An element's sites are numbered in the structure's order.", "The listed frequencies are harmonic, at Γ and transverse, with each degenerate set given once. Stability away from Γ wasn't calculated.", "The static permittivity is for a cell that keeps its shape, so it leaves out any part from a piezoelectric strain.", "The remaining notes are on the crystal's structure and ground state.", "r²SCAN's large moments can open a gap in a chalcogenide or pnictide of Fe, Co or Ni that is really a metal, as FeSe is, though a real gap may also be over twice as wide.", "r²SCAN+rVV10 can choose the wrong magnetic order, or give one to a crystal that really has none."], "caution": "Some of these results are doubtful; see the notes after them.", "structure": {"cell": {"a": 7.526, "b": 5.403, "c": 7.591, "beta": 106.54}, "sites": [["Ba", "1a", 0, 0, 0], ["Ba", "1b", 0.3607, 0.5, 0.6459], ["Fe", "2c", 0.5244, 0.234, 0.2003], ["Fe", "2c", 0.8362, 0.2366, 0.457], ["Se", "1a", 0.102, 0, 0.4536], ["Se", "1a", 0.4504, 0, 0.9199], ["Se", "1a", 0.5674, 0, 0.4957], ["Se", "1b", 0.2673, 0.5, 0.1927], ["Se", "1b", 0.7815, 0.5, 0.1848], ["Se", "1b", 0.912, 0.5, 0.7267]], "relaxed_in": "r²SCAN+rVV10", "starting_structure": "a calculated one from the Materials Project"}, "values": {"static_permittivity": 20.3, "electronic_permittivity": 10.3, "ionic_permittivity": 10.0, "refractive_index": 3.21, "principal_refractive_indices": [2.773, 3.154, 3.654], "birefringence": 0.881, "reflectance_below_the_gap": 0.276, "electronic_polarisability_Å3_per_formula_unit": 26.7, "static_permittivity_tensor": [[26.0, 0, 1.6], [0, 19.6, 0], [1.6, 0, 15.4]], "electronic_permittivity_tensor": [[8.96, 0, 1.12], [0, 13.4, 0], [1.12, 0, 8.68]], "born_charges_e": [{"site": "Ba1", "mean": 3.18, "tensor": [[3.01, 0, 0.02], [0, 3.07, 0], [0.11, 0, 3.45]]}, {"site": "Ba2", "mean": 3.19, "tensor": [[3.05, 0, -0.12], [0, 3.28, 0], [-0.1, 0, 3.24]]}, {"site": "Fe1", "mean": 1.06, "tensor": [[0.89, -0.62, 0.26], [-0.75, 1.5, -0.92], [0.11, -0.04, 0.79]]}, {"site": "Fe2", "mean": 1.02, "tensor": [[0.79, 0.11, -0.05], [0.78, 1.48, 0.69], [0.2, 0.55, 0.8]]}, {"site": "Se1", "mean": -1.77, "tensor": [[-2.4, 0, -0.07], [0, -1.65, 0], [-0.36, 0, -1.25]]}, {"site": "Se2", "mean": -1.82, "tensor": [[-1.21, 0, -0.34], [0, -1.63, 0], [-0.09, 0, -2.61]]}, {"site": "Se3", "mean": -1.77, "tensor": [[-1.42, 0, 0.19], [0, -2.58, 0], [0.09, 0, -1.33]]}, {"site": "Se4", "mean": -2.05, "tensor": [[-2.72, 0, -0.05], [0, -2.26, 0], [-0.61, 0, -1.18]]}, {"site": "Se5", "mean": -0.98, "tensor": [[-0.58, 0, 0.46], [0, -1.82, 0], [0.35, 0, -0.54]]}, {"site": "Se6", "mean": -2.14, "tensor": [[-1.1, 0, -0.5], [0, -2.38, 0], [-0.01, 0, -2.95]]}], "infrared_active_frequencies_cm-1": [27, 42, 50, 65, 68, 71, 76, 78, 81, 92, 98, 107, 108, 110, 118, 124, 138, 155, 164, 173, 174, 198, 201, 202, 225, 230, 236, 244, 247, 271, 286, 296, 299], "permittivity_that_each_adds": [0.07, 4.29, 0.96, 0.15, 0.24, 0.77, 0.64, 0.82, 0.04, 0.0, 0.17, 0.33, 0.14, 0.12, 0.0, 0.0, 0.01, 0.01, 0.09, 0.04, 0.02, 0.07, 0.01, 0.55, 0.05, 0.0, 0.29, 0.0, 0.01, 0.07, 0.01, 0.01, 0.03], "other_optical_frequencies_cm-1": [], "highest_polar_longitudinal_frequency_cm-1": 302}, "measured": ["Measured on BaFe2Se3 (Pnma): highest zone-centre phonon 290 cm⁻¹ (single crystal, 300 K, polarised Raman scattering).", "Measured on BaFe2Se3 (Pnma): highest zone-centre phonon 296.5 cm⁻¹ (single crystal, 20 K, polarised Raman scattering)."], "ground_state": {"method": "r²SCAN+rVV10", "program": "dft", "energy_above_hull_meV_per_atom": 0, "magnetic_order": "antiferromagnetic"}, "notes_on_the_results": {"notes": ["Perturbation theory here doesn't take r²SCAN with spin, so the electronic permittivity is PBEsol+U's, on the same structure. HSE06 gave no electronic permittivity. Its response stopped, since the state that its electrons had reached wasn't a minimum of the energy. So PBEsol stood in for HSE06, with a U of 3.5 eV on Fe. In our tests PBEsol+U's value was 8 to 34% above HSE06's in seven magnets, and 81% in one with a narrow gap, so it doesn't compare well with another crystal's in HSE06.", "Of the 10.0 that the ions add to the mean permittivity, 4.29 comes from the vibration at 42 cm⁻¹ (kinetic energy 68% Ba and 29% Se), 0.96 from that at 50 cm⁻¹ (83% Ba and 15% Se) and 0.82 from that at 78 cm⁻¹ (59% Ba, 22% Se and 19% Fe). The polar vibrations' mean frequency, weighted by what each adds and taken over inverse squares, is 54 cm⁻¹.", "The lowest optical vibration's kinetic energy is 79% Se and 11% Ba, and the highest one's 68% Fe and 32% Se.", "With so narrow a gap the electronic permittivity can be far off.", "Whether it has a gap depends on its magnetic state, since it is a metal in at least one other that was tried.", "PBEsol+U's electronic permittivity is for the lowest filling of the d orbitals that a search found in that functional. That filling can have less symmetry than the crystal, and its tensor is averaged over its domains. No comparison wholly in PBEsol+U is given.", "The remaining notes are on the crystal's structure and ground state.", "The crystal's relaxation began in space group Cmcm with 12 atoms in the primitive cell, and didn't keep that symmetry."]}, "run_times": {"this_property": ["r²SCAN+rVV10 finite-difference Γ-point phonons with their ground state (24 atoms, 36 k-points, spin-polarised): 2.4 h on 16 vCPUs (AMD EPYC).", "r²SCAN+rVV10 single point with Berry-phase polarisation, 45 runs (24 atoms, 80 k-points, spin-polarised): 4.7 to 13 min each on 16 vCPUs, summing to 6.6 h.", "HSE06 single point (24 atoms, 12 k-points, spin-polarised): 2.0 min on 16 vCPUs (AMD EPYC).", "HSE06 DFPT permittivity and Born charges with their ground state, stopped by an error, 2 runs (24 atoms, 12 k-points, spin-polarised): 93 to 95 min each on 32 vCPUs (AMD EPYC).", "PBEsol+U single point (24 atoms, 24 k-points, spin-polarised): 39 s on 4 vCPUs (AMD EPYC).", "PBEsol+U search for the lowest filling of the orbitals (24 atoms, 6 k-points, spin-polarised, light settings): 7.2 min on 4 vCPUs (Intel Xeon).", "PBEsol+U search for the lowest filling of the orbitals (24 atoms, 6 k-points, spin-polarised, light settings): 14 s on 16 vCPUs (Intel Xeon).", "PBEsol+U single point, 4 runs (24 atoms, spin-polarised): from 17 s (9 k-points, light settings) to 2.0 min (64 k-points) on 16 vCPUs (Intel Xeon), summing to 4.1 min.", "PBEsol+U single point with band energies, 3 runs (24 atoms, 64 k-points, spin-polarised): from 4.7 min (bands at 52 k-points) to 9.9 min (bands at 145 k-points) on 16 vCPUs (Intel Xeon), summing to 21 min.", "PBEsol+U DFPT permittivity and Born charges with their ground state (24 atoms, 36 k-points, spin-polarised): 2.3 h on 32 vCPUs (Intel Xeon).", "Together these used 327 vCPU-hours."]}}